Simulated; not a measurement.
{"formula": "C10H11AuIN3", "space_group": "P-1", "property": "band gap", "method": {"name": "HSE06, without phonons or spin–orbit coupling, but for the values that name the coupling", "program": "dft", "known_error": "In our tests on 150 semiconductors to which it gave 1 to 4 eV, HSE06 missed the measured gap by 0.3 eV on average, and was up to about 1 eV too narrow in ionic ones."}, "notes": ["The change that spin–orbit coupling makes to the gap is from HSE06 made self-consistent with it.", "In our tests on 16 gaps under 4 eV, HSE06 with the coupling was 0.2 eV narrower than measured on average, and it can be 1 eV narrower in an ionic crystal.", "Coordinates of k are in the reciprocal axes of the conventional cell."], "structure": {"cell": {"a": 6.399, "b": 8.626, "c": 11.606, "alpha": 68.6, "beta": 86.08, "gamma": 73.08}, "sites": [["Au", "1a", 0, 0, 0], ["Au", "1d", 0.5, 0, 0], ["C", "2i", 0.0368, 0.28, 0.514], ["C", "2i", 0.0922, 0.1452, 0.361], ["C", "2i", 0.1024, 0.5811, 0.2149], ["C", "2i", 0.1231, 0.7595, 0.993], ["C", "2i", 0.1313, 0.7918, 0.6703], ["C", "2i", 0.1751, 0.1796, 0.4536], ["C", "2i", 0.1857, 0.6563, 0.5172], ["C", "2i", 0.2214, 0.8307, 0.7697], ["C", "2i", 0.2695, 0.6937, 0.6082], ["C", "2i", 0.2671, 0.5345, 0.9355], ["N", "2i", 0.1518, 0.6071, 0.0871], ["N", "2i", 0.1983, 0.7115, 0.8949], ["N", "2i", 0.2403, 0.466, 0.0538], ["H", "2i", -0.0221, 0.513, 0.2432], ["H", "2i", 0.0442, 0.7082, 0.2228], ["H", "2i", 0.1038, 0.3073, 0.5854], ["H", "2i", 0.1354, 0.961, 0.7678], ["H", "2i", 0.2, 0.0675, 0.3135], ["H", "2i", 0.2505, 0.505, 0.2728], ["H", "2i", 0.2943, 0.5785, 0.4702], ["H", "2i", 0.3484, 0.1283, 0.4794], ["H", "2i", 0.3362, 0.4602, 0.8773], ["H", "2i", 0.395, 0.8221, 0.7587], ["H", "2i", 0.4437, 0.6463, 0.6311], ["I", "2i", 0.4923, 0.1858, 0.7682]], "relaxed_in": "r²SCAN+rVV10", "starting_structure": "a measured one from the Crystallography Open Database"}, "values": {"band_gap_eV": 3.3, "gap_type": "direct", "valence_top_at": "zone-boundary point k = (0, 0.5, 0)", "conduction_bottom_at": "zone-boundary point k = (0, 0.5, 0)", "least_direct_gap_eV": 3.3, "band_gap_with_spin_orbit_eV": 3.12, "least_direct_gap_with_spin_orbit_eV": 3.12}, "ground_state": {"method": "r²SCAN+rVV10", "program": "dft", "energy_above_hull_meV_per_atom": 226, "band_gap_eV": 2.62, "band_gap_with_spin_orbit_eV": 2.45, "magnetic_order": "none"}, "notes_on_the_results": {"notes": ["The remaining notes are on the crystal's structure and ground state.", "Its volume ends 6% smaller than in the measured structure from which it began. The calculation leaves out thermal and zero-point expansion."]}, "run_times": {"this_property": ["HSE06 single point with band energies (52 atoms, 24 k-points, bands at 4 k-points): 25 s on 32 vCPUs (AMD EPYC).", "HSE06 single point (52 atoms, 8 k-points): 26 s on 16 vCPUs (Intel Xeon).", "HSE06+SOC single point (52 atoms, 8 k-points): 2.8 min on 16 vCPUs (Intel Xeon).", "Together these used 64 vCPU-minutes."]}}